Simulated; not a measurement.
{"formula": "MnSc3Se6", "space_group": "R3", "property": "orbital make-up of the electronic states", "method": {"name": "r²SCAN, with Löwdin's projections of the states", "program": "our DFT code", "known_error": "In our tests on 61 crystals, our DFT code and VASP agreed within 0.05 eV on a centre and 1 point on a share nine times in ten, but another choice of orbitals often changes a share by 10 to 60% of itself, and typically moves a centre by 0.1 eV, or by 0.3 for an early metal's d and 0.7 for a metal's p."}, "notes": ["Our DFT code projects the states on free atoms' orbitals, made orthogonal by Löwdin's method, and our own script averages over energy, so counts and shares are approximate.", "A shell's centre is the mean energy of the middle 80% of its filled states, over all its element's atoms, and its marks are the means around their 10% and 90% points. Its count includes its share of the bonds, so a formally empty shell has one too.", "Energies are from the Fermi level, and states are counted down to −12 eV, or −17 for Sc 3d and Se 4p. A shell may have gaps between its marks, so its centre is a mean and needn't be a level. Weight in a distant band can pull a mark far out, and the centre too.", "Densities of states are of both spins, and are converged to about 5%, except beside narrow peaks and in dips. Those at the Fermi level are averaged over about 0.1 eV, so beside a steep edge they take in its tail.", "The rest of the states lies in shells that aren't named, such as most elements' outer s, or in no orbital, as between the atoms. Most metals' empty p shells aren't projected on, so their neighbours' counts and shares take in part of that weight.", "The d shell of Sc is wide enough to take in part of the neighbours' states, so its weight in the filled states and at the Fermi level can be too high.", "These states are calculated without spin–orbit coupling, which would split Se 4p.", "The remaining notes are on the crystal's structure and ground state.", "Without a U, r²SCAN can turn an insulating sulfide or selenide with moments into a metal, as r²SCAN did GaV₄S₈ in our tests, though most such metals had no gap in HSE06 either.", "r²SCAN can give a metal moments that are too large, or that the real one lacks, and can choose the wrong order."], "caution": "The crystal's structure or ground state is in some doubt; see the notes after the results.", "values": {"filled_shells": {"Mn 3d": {"electrons_per_atom": 5.3, "centre_eV": -3.26, "lower_mark_eV": -4.2, "upper_mark_eV": -1.4}, "Sc 3d": {"electrons_per_atom": 1.6, "centre_eV": null, "lower_mark_eV": null, "upper_mark_eV": -0.9}, "Se 4p": {"electrons_per_atom": 4.8, "centre_eV": -2.42, "lower_mark_eV": -4.2, "upper_mark_eV": -0.8}}, "states_at_the_fermi_level_per_eV_per_atom": 0.4, "mean_states_per_eV_per_atom_in_ranges_from_the_fermi_level": {"−1.5 to 0 eV": 0.61, "−0.3 to 0 eV": 0.36, "0 to 0.3 eV": 0.33, "0 to 1.5 eV": 0.079}, "shares_at_the_fermi_level_percent": {"Se 4p": 65, "Mn 3d": 19, "Sc 3d": 12, "the rest": 4}, "states_at_the_fermi_level_per_eV_per_atom_of_its_element": {"Mn 3d": 0.75, "Sc 3d": 0.16, "Se 4p": 0.43}}, "structure": {"cell": {"a": 6.673, "c": 18.304}, "sites": [["Mn", "3a", 0, 0, 0], ["Sc", "3a", 0, 0, 0.1867], ["Sc", "3a", 0, 0, 0.4995], ["Sc", "3a", 0, 0, 0.6862], ["Se", "9b", 0.003, 0.6917, 0.0912], ["Se", "9b", 0.0109, 0.3539, 0.2602]], "relaxed_in": "r²SCAN", "starting_structure": "a calculated one from the Alexandria database"}, "ground_state": {"method": "r²SCAN", "program": "our DFT code", "energy_above_hull_meV_per_atom": 92, "magnetic_order": "ferromagnetic"}, "notes_on_the_results": {"notes": ["Part of Sc 3d lies far down, among the s bands, which pull its lower mark down to −8.7 eV, and can pull its centre too, which comes out at −2.62 eV, so neither is given as a value.", "Within 1.5 eV of the Fermi level the density of states, per eV and atom and averaged over about 0.1 eV, is highest (0.95) at −1.45 eV. Unaveraged, it is under 0.002, as in a gap or a very light band, from about +0.28 to +1.43 eV.", "The remaining notes are on the crystal's structure and ground state.", "The Mn ions lie on a symmetry axis and, by a rough count from the net moment, may have their d level partly filled. Uniform strains that split it led to no clearly lower state, but no run started from a Jahn–Teller distortion that alternates from ion to ion. So r²SCAN could have missed a gap that needs such a distortion, or an order of the orbitals or charges."]}, "run_times": {"this_property": ["Our DFT code, r²SCAN single point with density of states (10 atoms, 7×7×7 k-mesh, 12×12×12 k-mesh for the density of states, spin-polarised): 2.2 min on 16 vCPUs (AMD EPYC)."]}}